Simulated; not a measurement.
{"formula": "PbC4NH5S2", "space_group": "P-1", "property": "refractive index and optical absorption", "method": {"name": "r²SCAN by independent particles, moved to HSE06's gap, without excitons, local fields, phonons or spin–orbit coupling", "program": "dft", "known_error": "In our tests on 54 crystals with direct gaps over 1.2 eV, it missed the refractive index measured below the gap by 3% on average, while Abbe numbers were about a quarter too high, and absorption near the edge was often only half the measured."}, "notes": ["Local fields would lower the index and the absorption most for light polarised perpendicular to its layers. In our tests on four layered semiconductors, that index less the one within the layers was 0.2 to 0.6 too high, so a large birefringence may be half the real one, and a small one many times too small or of the wrong sign. If p, d or f levels of Pb form a band edge, spin–orbit coupling mixes them, which can brighten a weak or forbidden transition, though not one that parity forbids, and can shrink the spread between polarisations.", "The onsets share the error of HSE06's gap. In our tests on 56 compounds of Tl, Pb or Bi, HSE06 without spin–orbit coupling missed the measured gap by 0.5 eV on average, and was usually too wide.", "Coordinates of k are in the reciprocal axes of the conventional cell.", "The remaining notes are on the crystal's structure and ground state.", "The gap in r²SCAN is typically 20 to 30% too narrow, by our tests.", "With spin–orbit coupling a gap in r²SCAN is usually too narrow, so it needn't be nearer the real one than the gap without."], "caution": "Some of these results are doubtful; see the notes after them.", "values": {"refractive_index_at_long_wavelengths": 2.17, "electronic_permittivity": 4.72, "refractive_index_at_589_nm": 2.31, "refractive_index_at_589_nm_by_polarisation": {"at 45° from b": 2.11, "at 19° from a": 2.32, "nearly perpendicular to the ab plane": 2.49}, "birefringence_at_long_wavelengths": 0.306, "birefringence_at_589_nm": 0.386, "abbe_number": 9.7, "onset_of_direct_absorption_at_1_per_μm_eV": 3.15, "onset_above_band_gap_eV": 0.22, "onset_of_direct_absorption_at_10_per_μm_eV": 3.29, "direct_absorption_at_589_nm_per_μm": 0, "efficiency_of_an_ideal_solar_cell_0.5_μm_thick_by_direct_absorption_percent": 2.8}, "structure": {"cell": {"a": 7.124, "b": 7.154, "c": 8.421, "alpha": 85.14, "beta": 65.92, "gamma": 61.74}, "sites": [["N", "2i", 0.1022, -0.1463, 0.2782], ["H", "2i", -0.0009, -0.0292, 0.2272], ["H", "2i", 0.0979, 0.7627, 0.5215], ["H", "2i", 0.1808, 0.0696, 0.4775], ["H", "2i", 0.2617, 0.8484, 0.2251], ["H", "2i", 0.4815, 0.1805, 0.4403], ["Pb", "2i", 0.1791, 0.4907, 0.1357], ["C", "2i", 0.0004, 0.0974, 0.5303], ["C", "2i", 0.4073, 0.4009, 0.6423], ["C", "2i", 0.4182, 0.5849, 0.6752], ["C", "2i", 0.4871, 0.3228, 0.4675], ["S", "2i", 0.3089, 0.2586, 0.8086], ["S", "2i", 0.313, 0.7141, 0.8857]], "relaxed_in": "r²SCAN", "starting_structure": "a measured one from the Crystallography Open Database"}, "ground_state": {"method": "r²SCAN", "program": "dft", "energy_above_hull_meV_per_atom": 148, "magnetic_order": "none"}, "notes_on_the_results": {"notes": ["Every transition is moved up by 0.54 eV, which makes the least direct gap 3.15 eV, as in HSE06. The band gap in HSE06 is 2.93 eV, and without phonons nothing is absorbed between the two.", "The transition across r²SCAN's least direct gap, at a point near k = (0.29, 0.2, 0.6), is weak: its Kane energy 2|p|²/m is 0.95 eV, as a mean over polarisations. The first transition at that point whose mean Kane energy is 1 eV or more lies 0.20 eV higher.", "Some polarisation reaches 1 per μm at 3.15 eV, and at 3.38 eV all of them do, a spread of 0.23 eV. The first polarisation lies at 36° from a and the last at 44° from b, 81° apart.", "Up to 10 eV, the mean ε₂, smoothed, has peaks of 3.9 at 3.5 eV, 5.9 at 4.8 eV and 6.1 at 5.6 eV.", "Sunlight (AM1.5G) offers 2.3 mA/cm² above the band gap of 2.93 eV, of which a film 500 nm thick on a mirror, with no reflection at its front, absorbs 1.2 by direct transitions. With only the radiative loss of a perfect absorber with that gap, a film's efficiency would be 2.8%.", "Spin–orbit coupling, which is left out, narrows the least direct gap by 0.35 eV, and may move the onsets by as much. A solar cell's efficiency could be far from this one.", "The remaining notes are on the crystal's structure and ground state.", "The crystal's relaxation moved far from the starting structure.", "Its cell's c ends 7% longer than in the measured structure from which it began, which is beyond the usual error."]}, "run_times": {"this_property": ["HSE06 single point with band energies (26 atoms, 40 k-points, bands at 6 k-points): 49 s on 32 vCPUs (AMD EPYC).", "r²SCAN single point with independent-particle optics, 2 runs (26 atoms, 48 k-points): 16 s (1 k-point for the optics, 41 empty bands) and 2.2 min (75 empty bands) on 16 vCPUs (AMD EPYC).", "Together these used 66 vCPU-minutes."]}}